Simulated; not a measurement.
{"formula": "Sr4SeS3", "space_group": "C2/m", "property": "point defect", "of": {"defect": "N on Se's site"}, "method": {"name": "r²SCAN+rVV10 supercell at one k-point, searched from several starting structures in PBEsol, corrected for its size, and set against HSE06's band edges", "program": "VASP 6.6.1, with our DFT code for the band edges and the permittivity, and pydefect 0.10.1 for the correction", "known_error": "Twenty-four acceptors' levels were 0.26 eV from measured ones on average, and mostly too deep; formation energies were 0.5 eV off for Schottky and Frenkel pairs, nearly all in halides, and a like calculation of neutral oxygen vacancies was 0.8 eV off."}, "notes": ["Charges from +1 to −1 were calculated, in a supercell of 48 atoms whose images lie 11.4 Å apart. There, at one mean-value k-point, away from Γ, VASP relaxed ten defect structures with PBEsol, and then, with r²SCAN+rVV10, the best at each charge that the defect held. A relaxation stops, often at its first step in the second functional, once it is predicted to gain under 4 meV more in the first or 8 meV in the second, and that gain is counted. One that runs out of steps may have up to 50 meV left. The size correction (after Kumagai and Oba) uses a static permittivity of 10.3.", "Each charge's spin was chosen at a k-point that splits degenerate levels, and in PBEsol unless another came close there, so a higher one may be the true one. Only the nearest neighbours are listed, so longer bonds may be left out. HSE06 often makes so wide a gap too narrow, by a few tenths of an eV or, in the widest, by over 2 eV, so levels may lie further from one edge or both than is given, and one just inside the true gap may be missed. The edges' error also passes into the formation energies of charged states, and of those with a shallow or localised carrier.", "The remaining notes are on the crystal's structure and ground state.", "The gap in r²SCAN+rVV10 is typically 20 to 30% too narrow, by our tests."], "structure": {"cell": {"a": 14.241, "b": 4.293, "c": 7.44, "beta": 100.04}, "sites": [["Sr", "4i", 0.1255, 0, 0.3804], ["Sr", "4i", 0.3714, 0, 0.129], ["Se", "2a", 0, 0, 0], ["S", "2d", 0, 0.5, 0.5], ["S", "4i", 0.2514, 0, 0.7491]], "relaxed_in": "r²SCAN+rVV10", "starting_structure": "a calculated one from the Materials Project"}, "values": {"host_band_gap_eV": 3.27, "stable_charges": [1, 0, -1], "transition_levels": [{"charges": "+1/0", "above_valence_band_eV": 0.6, "below_conduction_band_eV": 2.68}, {"charges": "0/-1", "above_valence_band_eV": 1.61, "below_conduction_band_eV": 1.67}], "formation_energy_with_fermi_level_at_valence_band_top_eV": {"+1": 0.89, "0": 1.49, "-1": 3.09}, "formation_energy_with_fermi_level_in_mid_gap_eV": 1.46, "growth_for_these_energies": {"favours_the_defect": "most", "chemical_potentials_from_elements_at_0_K_eV": {"N": -1.03, "Se": -4.21}, "in_equilibrium_with": ["the phases into which the crystal would decompose, in its place", "N₂ gas at 1000 K and 1 bar", "solid SrSe from the Materials Project", "solid Sr₂N from the Materials Project"]}, "unpaired_electrons": {"+1": 2, "0": 1, "-1": 0}, "capture_of_a_carrier": {"charge_before": 0, "captures": "electron", "zero_phonon_line_eV": 1.67, "relaxation_energy_eV": 0.7, "mean_phonon_energy_meV": 20, "huang_rhys_factor": 34.5, "classical_barrier_to_nonradiative_capture_eV": 0.33, "emission_peak_if_radiative_eV": 0.97, "emission_width_at_300_K_eV": 0.46}}, "ground_state": {"method": "r²SCAN+rVV10", "program": "our DFT code", "energy_above_hull_meV_per_atom": 5, "magnetic_order": "none"}, "notes_on_the_results": {"notes": ["Aligned by the mean electrostatic potential, HSE06's valence-band top lies 0.37 eV below r²SCAN+rVV10's, and its conduction-band bottom 0.21 eV above r²SCAN+rVV10's, whose gap is 2.70 eV with the supercell's settings. Unless it is said below, a deep level stays put while those edges move, so its depth changes by that edge's shift.", "At a charge of −1, it has 6 Sr at 2.73 to 2.76 Å, where Se had 6 Sr at 3.08 Å. At a charge of 0, with one unpaired electron and 93% of the atoms' spin on one N, it has 6 Sr at 2.88 to 2.91 Å, where Se had 6 Sr at 3.08 Å. At a charge of +1, with two unpaired electrons and 92% of the atoms' spin on one N, it has 6 Sr at 3.07 to 3.11 Å, where Se had 6 Sr at 3.08 Å.", "These energies put the crystal 5 meV per atom above its competing phases of other formulas, which is within the functional's error, so it is taken as level with them, which narrows the chemical potentials' range or fixes them.", "At a charge of 0 the defect can capture an electron from the conduction-band bottom, which frees 1.67 eV. The atoms then move, by 3.7 amu^½ Å in mass-weighted distance, and give 0.70 eV to phonons, so the emission peaks at 0.97 eV. Of that relaxation, 0.25 eV is the correction for the cell's size, mostly for the ions' polarisation beyond it. The motion and its forces are only those within the cell. By the forces that set off that motion, the phonons' mean energy is 20 meV, and so the Huang–Rhys factor is 35. That makes the band 0.28 eV wide at half its height in the cold, and 0.46 eV at 300 K. The two states' parabolas cross 0.33 eV up, which is the classical barrier to capture without light. Any error in HSE06's gap passes into these energies. Stiff modes rule the phonons' mean energy, so the Huang–Rhys factor is a lower bound. In our tests in GaN, this method's emission peaks were 0.15 to 0.9 eV too low.", "N₂ is taken as no richer than at 1000 K and 1 bar, and all else is at 0 K. With the Fermi level less than 0.18 eV below the conduction-band bottom its energy is below zero, so it would form until it had pushed the Fermi level back."]}, "run_times": {"this_property": ["Our DFT code, r²SCAN single point, 2 runs (8 atoms): 8 s (48 k-points) and 12 s (200 k-points) on 4 vCPUs (AMD EPYC).", "Our DFT code, r²SCAN single point with band energies, 3 runs (8 atoms, 48 k-points): from 8 s (bands at 15 k-points) to 19 s (bands at 97 k-points) on 4 vCPUs (AMD EPYC), summing to 37 s.", "Our DFT code, HSE06 single point (8 atoms, 48 k-points): 23 s on 16 vCPUs (AMD EPYC).", "Our DFT code, r²SCAN single point with band energies (8 atoms, 80 k-points, bands at 4 k-points): 8 s on 4 vCPUs (AMD EPYC 9R45).", "Our DFT code, r²SCAN DFPT Γ-point phonons, permittivity and Born charges with their ground state (8 atoms, 48 k-points, further k-points of its own for the field's response): 2.2 min on 4 vCPUs (Intel Xeon Platinum 8488C).", "pydefect, finite-size charge corrections, 11 runs: 1 to 3 s each on 4 vCPUs (AMD EPYC), summing to 18 s.", "Its runs, timed or not, include those on the perfect crystal, and any on an element, but not those behind its hull of competing phases."]}}